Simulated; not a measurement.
{"formula": "Ti3TaMn", "space_group": "C2/m", "property": "magnetic ground state among collinear orders", "method": {"name": "r²SCAN", "program": "dft", "known_error": "On metals of V to Ni other than oxides and halides in our tests, it told rightly whether a magnet has a net moment or is an antiferromagnet in 82 of 96, made strong magnets' net moments 14% too large on average, and gave moments to 13 of 22 that have no magnetic order. Its competing phases and elements may have used any of our builds. Put on one zero, their energies agreed within 0.13 meV per atom in nine of ten, but about one magnetic run in fifty ended in another state."}, "notes": ["The values leave out spin–orbit coupling."], "values": {"magnetic_order": "none", "kind_of_order_is_decided_in_this_method": true, "net_moment_μB_per_formula_unit": 0.0}, "structure": {"cell": {"a": 10.286, "b": 3.035, "c": 10.085, "beta": 91.43}, "sites": [["Ti", "4i", 0.038, 0, 0.1871], ["Ti", "4i", 0.1353, 0, 0.461], ["Ti", "4i", 0.3628, 0, 0.0334], ["Ta", "4i", 0.2388, 0, 0.7434], ["Mn", "4i", 0.445, 0, 0.3571]], "relaxed_in": "r²SCAN", "starting_structure": "a calculated one from the Alexandria database"}, "ground_state": {"method": "r²SCAN", "program": "dft", "energy_above_hull_meV_per_atom": 43}, "notes_on_the_results": {"notes": ["No lower state came from starting with parallel or opposed spins."]}}